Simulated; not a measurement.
{"material": "amorphous GeSiO₄ on Si", "family": "amorphous insulators on silicon, germanium and other cubic channels", "design": {"channel": "Si", "host": "Ge", "guest": "Si", "share": 0.5, "nitrogen": 0}, "what": "one periodic stack of amorphous GeSiO₄ and Si(001), with two interfaces", "formula": "Ge21O100Si109", "method": "A stack is periodic, with two abrupt interfaces on Si(001), and has no native oxide, interlayer, hydrogen or fixed charge. The insulator has just enough extra anions to take the electrons of the faces' cut bonds. The insulator was melted and quenched between the faces by the learned potential PET-MAD, with every mass set to 25 u, under restraints that keep the channel whole, its back bonds free of anions, the anions apart and the film unpolarised. Then r²SCAN relaxed it for up to about eight steps at one k-point, with the channel's inner planes held, and lined up the two sides by the potentials at their atoms. The insulator's edges are medians over 6 cells of the glass alone, which PET-MAD quenched and r²SCAN relaxed. They are from PBE0 with 1/ε∞ of exact exchange, in one snapshot of PET-MAD's zero-point and 300 K vibrations. The channel's edges are HSE06's at r²SCAN's lattice, with the valence edge raised as spin–orbit coupling raises r²SCAN's. The code is our DFT code, but for the channel's lattice and spin–orbit shift and the glass's ε∞, which are VASP's.", "check_against_measurements": {"summary": "This method failed its check, against internal photoemission from one group on 12 channels and photoemission from seven groups on silicon. Between channels, a change in the insulator's conduction edge over the channel's valence edge was 0.68 eV off (root mean square), where 0.5 was allowed and predicting no change gives 0.70. A change of insulator was 0.69 eV off for electrons, against 0.64, and 0.87 for holes, against 0.92. Without silica, both were about twice as far off as predicting no change. Against internal photoemission, the conduction edges of insulators other than silica lay 0.5 eV too low on silicon, on average, and 0.5 eV too high on germanium. Barriers for holes were 0.7 eV too high on average, and Al₂O₃'s and HfO₂'s on silicon 0.9 to 2.3 eV too high. Nine of the alloy channels weren't compared, SiGe among them. The channel's gap, which the barrier for electrons subtracts, is unchecked, as are the density, the permittivity and the bonds.", "properties": {}}, "caveats": ["The potential feels no long-range field, and it sets where the ions near the interface end up, and so the interface's dipole. Melting eight pairs again in r²SCAN moved their mean barriers by up to 0.7 eV, and the standard errors leave that out.", "A stack has a gap if r²SCAN gives it over 0.3 eV at its one k-point. The others are averaged in, and the mean is unsound if they are the majority.", "By our own rule, a cell is partly crystallised if its cations' strongest Bragg peak is over half a perfect crystal's. Glassy ones have 0.15 to 0.4 of it, and some lie between.", "The hybrid's gaps of these glasses can miss those of real films by about 2 eV either way. Silica's is 9.9 eV against a measured 8.9 (Afanas'ev and Stesmans, 2000)."], "against_photoemission": "This very pair wasn't compared. In the check's Si₀.₆Hf₀.₄O₂ on Si, the insulator's conduction edge over the channel's valence edge is 0.28 eV above one group's measured value, and the barrier for holes is 1.22 eV above one group's measured value. In the check's SiO₂ on Si, the insulator's conduction edge over the channel's valence edge is 0.11 eV below the median of 3 series of measurements (whose values span 0.2 eV), and the barrier for holes is 1.13 eV above the median of 5 series of measurements (whose values span 0.5 eV). This design may miss by another amount.", "this_stack": {"electron_barrier_ev": null, "hole_barrier_ev": null, "r2scan_gap_at_one_k_point_ev": 0.06}, "mean_of_all_stacks": {"electron_barrier_ev": null, "hole_barrier_ev": null, "percent_with_a_gap": 0.0}, "partly_crystallised": false, "strongest_bragg_peak_of_the_cations": 0.208, "mean_atom_of_the_channel_faces": {"bonds_to_insulator_anions": 2.125, "bonds_to_insulator_cations": 0.0, "bonds_along_the_face": 0.0, "share_with_under_four_bonds": 0.0}, "largest_force_left_ev_angstrom": 0.85, "quench_ps": 13.8, "structure_from_learned_potential": {"lattice_angstrom": [[10.88, 0.0, 0.0], [0.0, 10.88, 0.0], [0.0, 0.0, 34.018]], "sites_fractional": [["Si", 0.9698, 0.9989, 0.3974], ["Si", 0.2789, 0.273, 0.3979], ["Si", 0.0346, 0.4844, 0.4041], ["Si", 0.2513, 0.6767, 0.4159], ["Si", 0.5128, 0.0249, 0.3993], ["Si", 0.7226, 0.2235, 0.3967], ["Si", 0.4854, 0.4711, 0.3911], ["Si", 0.7802, 0.7801, 0.4021], ["Si", 0.1334, 0.3697, 0.3566], ["Si", 0.3762, 0.1259, 0.3582], ["Si", 0.1237, 0.8805, 0.3664], ["Si", 0.3686, 0.6172, 0.3599], ["Si", 0.628, 0.3658, 0.3554], ["Si", 0.8636, 0.1244, 0.3555], ["Si", 0.6233, 0.8722, 0.3628], ["Si", 0.8841, 0.6166, 0.3673], ["Si", 0.9983, 0.2484, 0.3193], ["Si", 0.2477, 0.9974, 0.3214], ["Si", 0.0026, 0.7465, 0.3237], ["Si", 0.2488, 0.5, 0.3177], ["Si", 0.4982, 0.2472, 0.3173], ["Si", 0.7416, 0.9939, 0.3187], ["Si", 0.4972, 0.7486, 0.322], ["Si", 0.7561, 0.5033, 0.3217], ["Si", 0.125, 0.125, 0.2798], ["Si", 0.375, 0.375, 0.2798], ["Si", 0.125, 0.625, 0.2798], ["Si", 0.375, 0.875, 0.2798], ["Si", 0.625, 0.125, 0.2798], ["Si", 0.875, 0.375, 0.2798], ["Si", 0.625, 0.625, 0.2798], ["Si", 0.875, 0.875, 0.2798], ["Si", 0.0, 0.0, 0.2399], ["Si", 0.25, 0.25, 0.2399], ["Si", 0.0, 0.5, 0.2399], ["Si", 0.25, 0.75, 0.2399], ["Si", 0.5, 0.0, 0.2399], ["Si", 0.75, 0.25, 0.2399], ["Si", 0.5, 0.5, 0.2399], ["Si", 0.75, 0.75, 0.2399], ["Si", 0.125, 0.375, 0.1999], ["Si", 0.375, 0.125, 0.1999], ["Si", 0.125, 0.875, 0.1999], ["Si", 0.375, 0.625, 0.1999], ["Si", 0.625, 0.375, 0.1999], ["Si", 0.875, 0.125, 0.1999], ["Si", 0.625, 0.875, 0.1999], ["Si", 0.875, 0.625, 0.1999], ["Si", 0.0, 0.25, 0.1599], ["Si", 0.25, 0.0, 0.1599], ["Si", 0.0, 0.75, 0.1599], ["Si", 0.25, 0.5, 0.1599], ["Si", 0.5, 0.25, 0.1599], ["Si", 0.75, 0.0, 0.1599], ["Si", 0.5, 0.75, 0.1599], ["Si", 0.75, 0.5, 0.1599], ["Si", 0.125, 0.125, 0.1199], ["Si", 0.375, 0.375, 0.1199], ["Si", 0.125, 0.625, 0.1199], ["Si", 0.375, 0.875, 0.1199], ["Si", 0.625, 0.125, 0.1199], ["Si", 0.875, 0.375, 0.1199], ["Si", 0.625, 0.625, 0.1199], ["Si", 0.875, 0.875, 0.1199], ["Si", 0.0022, 0.0013, 0.0789], ["Si", 0.2537, 0.2488, 0.0775], ["Si", 0.0014, 0.5017, 0.0815], ["Si", 0.2428, 0.756, 0.0812], ["Si", 0.5019, 0.9989, 0.0781], ["Si", 0.7496, 0.2498, 0.0799], ["Si", 0.5055, 0.496, 0.0799], ["Si", 0.7404, 0.7559, 0.08], ["Si", 0.1291, 0.3858, 0.0405], ["Si", 0.3832, 0.1239, 0.0355], ["Si", 0.1221, 0.8744, 0.037], ["Si", 0.3809, 0.6363, 0.0473], ["Si", 0.6279, 0.3708, 0.0374], ["Si", 0.8758, 0.1269, 0.0399], ["Si", 0.6301, 0.8829, 0.0351], ["Si", 0.8696, 0.6261, 0.0451], ["Si", 0.9787, 0.2813, 0.004], ["Si", 0.2722, 0.9766, 0.9972], ["Si", 0.9576, 0.7698, 0.0034], ["Si", 0.2657, 0.5185, 0.0057], ["Si", 0.5464, 0.2141, 0.995], ["Si", 0.7721, 0.0091, 0.9914], ["Si", 0.4742, 0.768, 0.0017], ["Si", 0.776, 0.4869, 0.0021], ["O", 0.0566, 0.1854, 0.6382], ["Ge", 0.7898, 0.7841, 0.7466], ["O", 0.2089, 0.6188, 0.9752], ["O", 0.5098, 0.2326, 0.6879], ["Ge", 0.6523, 0.6086, 0.4603], ["O", 0.8569, 0.8747, 0.9951], ["Ge", 0.808, 0.0211, 0.8968], ["O", 0.3309, 0.6225, 0.6109], ["O", 0.7121, 0.3992, 0.7307], ["Si", 0.7571, 0.3727, 0.6291], ["O", 0.8652, 0.146, 0.8712], ["Si", 0.4973, 0.3415, 0.6513], ["O", 0.5933, 0.3447, 0.4774], ["O", 0.321, 0.9658, 0.5134], ["O", 0.8195, 0.0597, 0.5132], ["O", 0.3275, 0.6764, 0.4574], ["Ge", 0.0575, 0.2313, 0.4528], ["O", 0.2653, 0.8396, 0.5807], ["O", 0.6697, 0.7879, 0.9208], ["Si", 0.0712, 0.405, 0.7273], ["O", 0.5063, 0.2746, 0.9523], ["Ge", 0.2344, 0.9331, 0.7268], ["O", 0.1332, 0.5851, 0.9017], ["O", 0.3762, 0.4253, 0.6535], ["O", 0.3782, 0.4603, 0.4885], ["Ge", 0.1559, 0.1575, 0.6768], ["Ge", 0.4317, 0.0441, 0.487], ["Si", 0.3628, 0.7277, 0.5788], ["O", 0.4426, 0.8633, 0.8069], ["Si", 0.9033, 0.3602, 0.8019], ["O", 0.6737, 0.147, 0.74], ["O", 0.737, 0.5575, 0.9616], ["Si", 0.4747, 0.5228, 0.8712], ["Si", 0.9947, 0.2076, 0.8585], ["O", 0.7, 0.3629, 0.5851], ["Ge", 0.8573, 0.8361, 0.6581], ["O", 0.2433, 0.7967, 0.8432], ["O", 0.9652, 0.4589, 0.6981], ["O", 0.5749, 0.9782, 0.4999], ["O", 0.8645, 0.4756, 0.6274], ["O", 0.273, 0.2717, 0.9318], ["Ge", 0.1559, 0.1684, 0.9366], ["O", 0.697, 0.935, 0.5764], ["O", 0.9564, 0.7073, 0.6507], ["O", 0.8436, 0.7985, 0.7948], ["O", 0.0535, 0.1674, 0.8166], ["O", 0.8236, 0.4844, 0.7957], ["Si", 0.7674, 0.1173, 0.7772], ["O", 0.1973, 0.8111, 0.4034], ["O", 0.3884, 0.9789, 0.7137], ["Si", 0.5781, 0.2862, 0.5734], ["Si", 0.7361, 0.5193, 0.7589], ["Ge", 0.9813, 0.5469, 0.6552], ["O", 0.3611, 0.4307, 0.9821], ["O", 0.1377, 0.0001, 0.6903], ["O", 0.7949, 0.6296, 0.7329], ["O", 0.6459, 0.8084, 0.8438], ["O", 0.8027, 0.235, 0.6432], ["Si", 0.4619, 0.341, 0.4997], ["Ge", 0.1349, 0.7236, 0.8726], ["O", 0.158, 0.5244, 0.7364], ["Si", 0.3975, 0.6092, 0.4942], ["O", 0.3877, 0.3712, 0.4105], ["Si", 0.7411, 0.3574, 0.4753], ["O", 0.7827, 0.2825, 0.4364], ["O", 0.4749, 0.435, 0.8323], ["O", 0.3512, 0.6624, 0.5359], ["O", 0.8663, 0.8905, 0.8723], ["Ge", 0.4306, 0.0719, 0.6737], ["O", 0.4005, 0.4509, 0.9051], ["O", 0.6103, 0.1602, 0.5525], ["O", 0.6053, 0.5555, 0.8921], ["O", 0.8319, 0.0364, 0.9466], ["O", 0.7257, 0.7409, 0.4452], ["O", 0.5253, 0.997, 0.6408], ["O", 0.9874, 0.6889, 0.9636], ["O", 0.4736, 0.3448, 0.7573], ["O", 0.6486, 0.1103, 0.9859], ["O", 0.1447, 0.2843, 0.7092], ["O", 0.8779, 0.8895, 0.4133], ["O", 0.4164, 0.6481, 0.854], ["O", 0.027, 0.2029, 0.5027], ["O", 0.5056, 0.669, 0.9663], ["Ge", 0.0408, 0.04, 0.7874], ["O", 0.1849, 0.0268, 0.7654], ["Ge", 0.6777, 0.027, 0.535], ["O", 0.3157, 0.6247, 0.6884], ["O", 0.8636, 0.8642, 0.709], ["Si", 0.8959, 0.1838, 0.5258], ["O", 0.4533, 0.8613, 0.8852], ["O", 0.8969, 0.9761, 0.6343], ["O", 0.9971, 0.7057, 0.8473], ["O", 0.6215, 0.1223, 0.412], ["O", 0.8032, 0.2478, 0.7966], ["O", 0.1346, 0.5829, 0.422], ["O", 0.214, 0.0343, 0.9567], ["Ge", 0.6299, 0.6393, 0.9352], ["O", 0.305, 0.153, 0.6553], ["Si", 0.3913, 0.7939, 0.8469], ["O", 0.6824, 0.0293, 0.8051], ["O", 0.6377, 0.8346, 0.7534], ["Si", 0.6033, 0.8665, 0.8861], ["O", 0.139, 0.5181, 0.6438], ["O", 0.4282, 0.9961, 0.438], ["O", 0.8127, 0.3016, 0.5127], ["O", 0.6314, 0.4087, 0.6553], ["Si", 0.9261, 0.8294, 0.8333], ["O", 0.1453, 0.8012, 0.9191], ["O", 0.4071, 0.204, 0.4926], ["Ge", 0.6032, 0.8868, 0.8007], ["O", 0.8784, 0.384, 0.9892], ["O", 0.0359, 0.9173, 0.8188], ["O", 0.4997, 0.7787, 0.5903], ["O", 0.0056, 0.0927, 0.433], ["O", 0.6481, 0.0071, 0.8911], ["O", 0.7041, 0.8006, 0.6447], ["O", 0.5623, 0.5545, 0.4221], ["Si", 0.3869, 0.3579, 0.9417], ["Ge", 0.9133, 0.1332, 0.6228], ["Ge", 0.2093, 0.9677, 0.5525], ["Si", 0.2861, 0.5476, 0.6486], ["O", 0.9163, 0.172, 0.5727], ["O", 0.6063, 0.5686, 0.7758], ["O", 0.2216, 0.7755, 0.7382], ["O", 0.545, 0.6403, 0.4963], ["O", 0.0044, 0.3789, 0.4385], ["O", 0.4886, 0.3655, 0.546], ["O", 0.0981, 0.1657, 0.8895], ["O", 0.0067, 0.3602, 0.7674], ["O", 0.3732, 0.8696, 0.9856], ["O", 0.2125, 0.2303, 0.4393], ["O", 0.3609, 0.5899, 0.7672], ["O", 0.9598, 0.3499, 0.8463], ["O", 0.7686, 0.5044, 0.4723], ["O", 0.8962, 0.0524, 0.7632], ["Ge", 0.601, 0.8779, 0.6136], ["Si", 0.2636, 0.6298, 0.733], ["Ge", 0.5999, 0.2854, 0.7318], ["O", 0.4992, 0.2566, 0.6129], ["Si", 0.1184, 0.6698, 0.9419], ["Ge", 0.472, 0.4864, 0.7836], ["O", 0.0358, 0.2209, 0.9647]]}, "structure_after_r2scan": {"lattice_angstrom": [[10.88, 0.0, 0.0], [0.0, 10.88, 0.0], [0.0, 0.0, 34.018]], "sites_fractional": [["Si", 0.9713, 0.9978, 0.3973], ["Si", 0.2804, 0.2742, 0.3969], ["Si", 0.0346, 0.4847, 0.403], ["Si", 0.2523, 0.675, 0.415], ["Si", 0.5147, 0.0239, 0.3981], ["Si", 0.7233, 0.2235, 0.3958], ["Si", 0.4873, 0.4716, 0.3904], ["Si", 0.7813, 0.7795, 0.4024], ["Si", 0.1337, 0.3695, 0.356], ["Si", 0.3764, 0.1251, 0.3578], ["Si", 0.1251, 0.8806, 0.3663], ["Si", 0.3705, 0.6177, 0.3593], ["Si", 0.6294, 0.3662, 0.3549], ["Si", 0.8656, 0.124, 0.3554], ["Si", 0.6256, 0.8712, 0.3626], ["Si", 0.8842, 0.6162, 0.3676], ["Si", 0.9988, 0.2484, 0.3189], ["Si", 0.2474, 0.9968, 0.3211], ["Si", 0.0035, 0.7473, 0.3238], ["Si", 0.2496, 0.5006, 0.3174], ["Si", 0.4983, 0.2473, 0.3172], ["Si", 0.7423, 0.9943, 0.3185], ["Si", 0.4984, 0.7492, 0.3215], ["Si", 0.7569, 0.5042, 0.3214], ["Si", 0.125, 0.125, 0.2798], ["Si", 0.375, 0.375, 0.2798], ["Si", 0.125, 0.625, 0.2798], ["Si", 0.375, 0.875, 0.2798], ["Si", 0.625, 0.125, 0.2798], ["Si", 0.875, 0.375, 0.2798], ["Si", 0.625, 0.625, 0.2798], ["Si", 0.875, 0.875, 0.2798], ["Si", 0.0, 0.0, 0.2399], ["Si", 0.25, 0.25, 0.2399], ["Si", 0.0, 0.5, 0.2399], ["Si", 0.25, 0.75, 0.2399], ["Si", 0.5, 0.0, 0.2399], ["Si", 0.75, 0.25, 0.2399], ["Si", 0.5, 0.5, 0.2399], ["Si", 0.75, 0.75, 0.2399], ["Si", 0.125, 0.375, 0.1999], ["Si", 0.375, 0.125, 0.1999], ["Si", 0.125, 0.875, 0.1999], ["Si", 0.375, 0.625, 0.1999], ["Si", 0.625, 0.375, 0.1999], ["Si", 0.875, 0.125, 0.1999], ["Si", 0.625, 0.875, 0.1999], ["Si", 0.875, 0.625, 0.1999], ["Si", 0.0, 0.25, 0.1599], ["Si", 0.25, 0.0, 0.1599], ["Si", 0.0, 0.75, 0.1599], ["Si", 0.25, 0.5, 0.1599], ["Si", 0.5, 0.25, 0.1599], ["Si", 0.75, 0.0, 0.1599], ["Si", 0.5, 0.75, 0.1599], ["Si", 0.75, 0.5, 0.1599], ["Si", 0.125, 0.125, 0.1199], ["Si", 0.375, 0.375, 0.1199], ["Si", 0.125, 0.625, 0.1199], ["Si", 0.375, 0.875, 0.1199], ["Si", 0.625, 0.125, 0.1199], ["Si", 0.875, 0.375, 0.1199], ["Si", 0.625, 0.625, 0.1199], ["Si", 0.875, 0.875, 0.1199], ["Si", 0.0018, 0.0019, 0.079], ["Si", 0.254, 0.2498, 0.0774], ["Si", 0.0005, 0.504, 0.0813], ["Si", 0.2401, 0.7578, 0.0804], ["Si", 0.4971, 0.0025, 0.0792], ["Si", 0.75, 0.2504, 0.0797], ["Si", 0.5056, 0.4954, 0.0794], ["Si", 0.7435, 0.7519, 0.0814], ["Si", 0.1295, 0.388, 0.0409], ["Si", 0.3818, 0.1229, 0.0347], ["Si", 0.116, 0.8765, 0.0356], ["Si", 0.3775, 0.6345, 0.047], ["Si", 0.6289, 0.3682, 0.0365], ["Si", 0.8832, 0.1343, 0.0401], ["Si", 0.6104, 0.8642, 0.0419], ["Si", 0.8689, 0.6281, 0.044], ["Si", 0.9843, 0.2878, 0.003], ["Si", 0.2682, 0.9776, 0.997], ["Si", 0.9432, 0.7809, 0.0025], ["Si", 0.263, 0.516, 0.0055], ["Si", 0.5535, 0.2019, 0.9961], ["Si", 0.7956, 0.0312, 0.9871], ["Si", 0.466, 0.7661, 0.0006], ["Si", 0.7755, 0.487, 0.002], ["O", 0.0676, 0.1697, 0.6362], ["Ge", 0.7894, 0.7913, 0.7464], ["O", 0.2005, 0.6141, 0.9752], ["O", 0.5113, 0.2813, 0.6915], ["Ge", 0.6529, 0.6074, 0.4602], ["O", 0.8298, 0.8834, 0.9933], ["Ge", 0.8211, 0.0235, 0.894], ["O", 0.3205, 0.633, 0.611], ["O", 0.7127, 0.4117, 0.7325], ["Si", 0.7659, 0.3782, 0.6253], ["O", 0.8805, 0.1386, 0.8653], ["Si", 0.5095, 0.3554, 0.6505], ["O", 0.5978, 0.3457, 0.4772], ["O", 0.3556, 0.9661, 0.5174], ["O", 0.8349, 0.057, 0.5144], ["O", 0.3284, 0.6714, 0.4562], ["Ge", 0.0597, 0.232, 0.4518], ["O", 0.28, 0.844, 0.5795], ["O", 0.6679, 0.7969, 0.9228], ["Si", 0.0639, 0.3876, 0.7251], ["O", 0.5128, 0.2661, 0.9541], ["Ge", 0.2082, 0.8965, 0.722], ["O", 0.126, 0.5912, 0.902], ["O", 0.3835, 0.4329, 0.6464], ["O", 0.3816, 0.4554, 0.4885], ["Ge", 0.156, 0.1327, 0.6773], ["Ge", 0.4482, 0.0454, 0.485], ["Si", 0.365, 0.7228, 0.5765], ["O", 0.444, 0.8635, 0.8089], ["Si", 0.8979, 0.3633, 0.8018], ["O", 0.676, 0.1584, 0.7401], ["O", 0.7361, 0.5617, 0.9622], ["Si", 0.4744, 0.5325, 0.8743], ["Si", 0.0092, 0.2073, 0.8543], ["O", 0.7106, 0.3548, 0.5815], ["Ge", 0.8531, 0.8374, 0.6561], ["O", 0.2437, 0.8108, 0.846], ["O", 0.9668, 0.4577, 0.696], ["O", 0.6004, 0.9959, 0.4918], ["O", 0.8751, 0.4797, 0.6228], ["O", 0.284, 0.268, 0.9302], ["Ge", 0.1605, 0.1723, 0.9351], ["O", 0.6968, 0.9128, 0.5701], ["O", 0.9566, 0.7098, 0.6518], ["O", 0.8468, 0.8071, 0.7946], ["O", 0.0733, 0.1709, 0.8128], ["O", 0.8215, 0.4904, 0.7984], ["Si", 0.7652, 0.1237, 0.7772], ["O", 0.2, 0.8109, 0.4027], ["O", 0.3562, 0.8965, 0.7041], ["Si", 0.5858, 0.2766, 0.5741], ["Si", 0.7349, 0.5279, 0.7614], ["Ge", 0.9844, 0.5483, 0.6538], ["O", 0.3598, 0.4239, 0.9837], ["O", 0.1078, 0.9798, 0.6899], ["O", 0.7977, 0.6359, 0.7354], ["O", 0.6488, 0.8158, 0.8452], ["O", 0.8144, 0.2432, 0.6421], ["Si", 0.4666, 0.3372, 0.4996], ["Ge", 0.1359, 0.7308, 0.8736], ["O", 0.1671, 0.4901, 0.7358], ["Si", 0.3965, 0.6046, 0.4936], ["O", 0.3882, 0.3731, 0.4094], ["Si", 0.7452, 0.3571, 0.4747], ["O", 0.7842, 0.2829, 0.4352], ["O", 0.4688, 0.4512, 0.835], ["O", 0.3421, 0.6533, 0.5346], ["O", 0.8684, 0.8819, 0.8747], ["Ge", 0.4427, 0.0224, 0.6793], ["O", 0.4121, 0.4543, 0.9093], ["O", 0.6151, 0.1464, 0.5547], ["O", 0.6098, 0.5658, 0.8918], ["O", 0.8538, 0.0542, 0.9434], ["O", 0.7253, 0.7409, 0.4453], ["O", 0.4914, 0.9595, 0.6295], ["O", 0.9796, 0.7003, 0.9631], ["O", 0.4849, 0.3443, 0.766], ["O", 0.652, 0.0845, 0.9861], ["O", 0.1219, 0.2578, 0.7096], ["O", 0.8788, 0.8893, 0.4134], ["O", 0.4091, 0.6604, 0.8621], ["O", 0.0345, 0.2056, 0.5019], ["O", 0.5028, 0.6699, 0.9657], ["Ge", 0.0437, 0.0413, 0.7852], ["O", 0.1788, 0.9969, 0.7623], ["Ge", 0.6894, 0.0218, 0.5331], ["O", 0.3128, 0.6132, 0.6894], ["O", 0.8538, 0.8698, 0.7072], ["Si", 0.905, 0.1848, 0.5255], ["O", 0.458, 0.8795, 0.8862], ["O", 0.8864, 0.9782, 0.6317], ["O", 0.0049, 0.7116, 0.8451], ["O", 0.6201, 0.1246, 0.4108], ["O", 0.7977, 0.2515, 0.7991], ["O", 0.1345, 0.5833, 0.4207], ["O", 0.2097, 0.0361, 0.9567], ["Ge", 0.6317, 0.6459, 0.9355], ["O", 0.3096, 0.1223, 0.6651], ["Si", 0.3914, 0.8044, 0.85], ["O", 0.681, 0.0337, 0.805], ["O", 0.6373, 0.8383, 0.7545], ["Si", 0.608, 0.877, 0.8871], ["O", 0.1399, 0.5164, 0.6426], ["O", 0.43, 0.9927, 0.4366], ["O", 0.8184, 0.2989, 0.5112], ["O", 0.6437, 0.4269, 0.6494], ["Si", 0.9286, 0.834, 0.8332], ["O", 0.1452, 0.8052, 0.9208], ["O", 0.4119, 0.2032, 0.4887], ["Ge", 0.6031, 0.891, 0.8015], ["O", 0.8792, 0.3862, 0.9884], ["O", 0.0289, 0.9359, 0.8228], ["O", 0.5109, 0.7486, 0.5831], ["O", 0.0064, 0.0922, 0.4328], ["O", 0.6603, 0.0155, 0.8924], ["O", 0.7047, 0.7946, 0.6411], ["O", 0.5654, 0.5539, 0.4212], ["Si", 0.3949, 0.3536, 0.9433], ["Ge", 0.9188, 0.1352, 0.622], ["Ge", 0.282, 0.9999, 0.5643], ["Si", 0.287, 0.5477, 0.6473], ["O", 0.9269, 0.1783, 0.5723], ["O", 0.6047, 0.5782, 0.7784], ["O", 0.1793, 0.7422, 0.7381], ["O", 0.5434, 0.6382, 0.4956], ["O", 0.0055, 0.3802, 0.4377], ["O", 0.4925, 0.3512, 0.5461], ["O", 0.1065, 0.1684, 0.8878], ["O", 0.9899, 0.3567, 0.7649], ["O", 0.3702, 0.8704, 0.9848], ["O", 0.214, 0.2301, 0.4378], ["O", 0.3549, 0.5893, 0.7682], ["O", 0.9676, 0.3488, 0.8444], ["O", 0.7709, 0.5045, 0.4718], ["O", 0.8952, 0.0588, 0.7636], ["Ge", 0.5972, 0.8606, 0.6077], ["Si", 0.2535, 0.6109, 0.7331], ["Ge", 0.5999, 0.2975, 0.733], ["O", 0.5146, 0.2559, 0.6152], ["Si", 0.112, 0.6737, 0.9425], ["Ge", 0.4711, 0.4921, 0.7854], ["O", 0.0438, 0.2347, 0.9628]]}, "definitions": "The barrier for holes is the channel's valence edge less the insulator's, and that for electrons is the insulator's conduction edge less the channel's. By our own rule, the glass's valence edge passes over one filled level for every 20 anions, which in oxides usually puts it 0.2 to 0.7 eV under the highest, and with nitrogen can put it further. Its conduction edge passes over up to as many empty levels that are spread over fewer than ten atoms.", "notes_on_the_results": {"why_null": "Most of this design's stacks have no gap, so charge can cross their interfaces and pin the line-up. The mean barriers are left null, as are those of each stack with no gap."}, "run_times": ["r²SCAN and HSE06 on the channel's crystal in our DFT code (8 atoms): 26 s on 16 vCPUs (Intel Xeon).", "melt, quench and vibrations of the glass with PET-MAD, 6 runs (114 atoms): 1,034 to 2,218 s each on 4 vCPUs (AMD EPYC, Intel Xeon).", "r²SCAN relaxation of the glass in our DFT code, 6 runs (114 atoms): 96 to 491 s each on 16 vCPUs (AMD EPYC).", "levels of the glass in our DFT code, once with HSE06 and twice with dielectric-dependent PBE0, 6 runs (114 atoms): 272 to 315 s each on 16 vCPUs (AMD EPYC).", "melt and quench of the insulator on the channel with PET-MAD, 10 runs (230 atoms): 519 to 1,600 s each on 16 vCPUs (AMD EPYC, Intel Xeon).", "r²SCAN relaxation of the stack in our DFT code, 10 runs (230 atoms): 78 to 550 s each on 16 vCPUs (AMD EPYC, Intel Xeon)."]}